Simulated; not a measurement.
{"formula": "YRh2In", "space_group": "P4/mmm", "property": "optical response and colour of a metal", "method": {"name": "r²SCAN", "program": "dft", "known_error": "In our tests on 21 metals, its reflectance near 633 nm missed the measured one by 4 percentage points in the median, but by 19 to 28 in copper, TiN and AuAl₂, and in an earlier test by 38 in VN."}, "notes": ["The spectrum is that of independent particles, without local fields or spin–orbit coupling. The free electrons' damping isn't calculated, but taken as 0.1 eV. The transitions between bands are smeared by 0.1 eV, and their lifetimes, which would smooth peaks and dips, are left out.", "A reflectance is a flat surface's at normal incidence, and the colour is that of its mirror reflection in daylight. They and ε are means over polarisations. The film is free-standing and has that mean ε, and the sunlight is AM1.5G. The sphere is far smaller than the wavelength, and a value for a range is a mean over photon energy. The dip is the lowest clear local minimum from 390 to 750 nm, and its place is only rough.", "The lowest plasmon is taken as the first energy at which ε₁ rises through zero with an ε₂ under 2, or under 5 if that zero is sharp. The strongest peak of energy loss can lie far higher. Over 8 eV ε₁ often grazes zero, so the plasmon can be many eV wide, and another zero could have counted. Its energy hasn't been tested against measurement."], "structure": {"cell": {"a": 3.352, "c": 6.455}, "sites": [["Y", "1a", 0, 0, 0], ["Rh", "2h", 0.5, 0.5, 0.2669], ["In", "1b", 0, 0, 0.5]], "relaxed_in": "r²SCAN", "starting_structure": "a calculated one from the Alexandria database"}, "values": {"unscreened_plasma_energy_of_free_electrons_eV": 3.57, "least_unscreened_plasma_energy_over_polarisations_eV": 2.65, "polarisation_of_plasmon_and_onset": "across c", "lowest_plasmon_eV": 11.94, "interband_onset_eV": null, "reflectance_percent": {"450 nm": 39, "550 nm": 47, "633 nm": 54, "650 nm": 55}, "permittivity_at_633_nm": {"ε1": -3.7, "ε2": 15}, "dip_in_reflectance": {"wavelength_nm": 400, "reflectance_percent": 37}, "interband_ε2": {"0.5 eV": 55, "0.75 eV": 41, "1 eV": 32, "1.25 eV": 26, "1.5 eV": 24, "2 eV": 14, "3 eV": 9.5, "5 eV": 10}, "plasmonic_quality_−ε1/ε2_at_633_nm": 0.24, "colour_CIELAB": {"L*": 74, "a*": 3, "b*": 9, "C*": 9}, "sunlight_absorbed_by_an_opaque_piece_percent": 45, "daylight_through_a_10_nm_film_percent": 35, "width_of_hyperbolic_range_eV": 0.0, "absorption_of_a_small_sphere_in_water_um2_per_um3": {"400 to 700 nm": 19, "700 to 1350 nm": 5.7}, "mean_interband_ε2_from_800_to_2500_nm": 35}, "ground_state": {"method": "r²SCAN", "program": "dft", "energy_above_hull_meV_per_atom": 96, "magnetic_order": "none"}, "notes_on_the_results": {"notes": ["The free electrons' plasma energy is 3.57 eV (3.9 across c and 2.6 along c). The plasmon is given for light polarised across c, where the crystal conducts best. That polarisation's ε₁ first rises through zero at 2.20 eV, but with an ε₂ of 12 that is too damped to count as a plasmon. The lowest zero that is sharp, or has little loss, is the plasmon at 11.94 eV.", "Up to 8 eV, the mean ε₂ of the transitions between bands has a local peak of 12 at 4.8 eV. For light polarised across c, the ε₂ of the transitions between bands is already over 1 at 0.3 eV, the lowest energy that is looked at, so no onset is given. A clear window, in which it stays under 1 just above the plasmon, is looked for only where the plasmon lies under 5 eV.", "At 633 nm, depending on the polarisation, it reflects 52% across c and 58% along c, a contrast of 6 points.", "The absorption of a small sphere of it in water has no strong, clear peak between 0.5 and 5 eV, but rises to 50 μm² per μm³ by 5 eV. The sphere's plasmon needs ε₁ near −3.5 and a small ε₂.", "From 2.21 eV to 3.01 eV, ε₁ is negative for one polarisation and positive for another, and that is the widest of several such stretches. But to count as hyperbolic it has to be larger in size than ε₂ in both, and no such range is 0.05 eV wide. Within that stretch it comes nearest at 2.40 eV, where ε is 1.2 + 11i across c and −1.3 + 11i along c.", "The remaining notes are on the crystal's structure and ground state.", "The crystal lies 96 meV per atom above another structure of this formula, one from the Materials Project in space group Fm-3m."]}, "run_times": {"this_property": ["r²SCAN single point with independent-particle optics (4 atoms, 810 k-points, 405-point k-mesh for the optics, 67 bands, k·p interpolation between the k-points): 30 s on 4 vCPUs (Intel Xeon)."]}}